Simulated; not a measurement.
{"formula": "CeBiNpN2", "space_group": "I4mm", "property": "optical response and colour of a metal", "method": {"name": "r²SCAN", "program": "dft", "known_error": "In our tests on 21 metals, its reflectance near 633 nm missed the measured one by 4 percentage points in the median, but by 19 to 28 in copper, TiN and AuAl₂, and in an earlier test by 38 in VN."}, "notes": ["The spectrum is that of independent particles, without local fields or spin–orbit coupling. The free electrons' damping isn't calculated, but taken as 0.1 eV. The transitions between bands are smeared by 0.1 eV, and their lifetimes, which would smooth peaks and dips, are left out.", "A reflectance is a flat surface's at normal incidence, and the colour is that of its mirror reflection in daylight. They and ε are means over polarisations. The film is free-standing and has that mean ε, and the sunlight is AM1.5G. The sphere is far smaller than the wavelength, and a value for a range is a mean over photon energy. The dip is the lowest clear local minimum from 390 to 750 nm, and its place is only rough.", "These are the figures of the magnetic order that is given, and can change much with that order. The plasma energy and colour can be far off if the moments are false. Correlation, which makes the electrons of a narrow f band heavier, is left out, so the real plasma energies are probably lower. r²SCAN misplaces the f levels of Ce and Np, so the transitions from or to them are unreliable.", "The lowest plasmon is taken as the first energy at which ε₁ rises through zero with an ε₂ under 2, or under 5 if that zero is sharp. The strongest peak of energy loss can lie far higher. Over 8 eV ε₁ often grazes zero, so the plasmon can be many eV wide, and another zero could have counted. Its energy hasn't been tested against measurement.", "The remaining notes are on the crystal's structure and ground state.", "r²SCAN leaves the 4f electron of trivalent Ce at the Fermi level, which can make an insulator a metal. A partly filled 4f shell has several states in r²SCAN, and a calculation can end in one that is up to 0.1 eV per atom above the lowest.", "A partly filled 5f shell has several states in r²SCAN, and a calculation can end in one that is up to 0.1 eV per atom above the lowest, with another gap and another ranking of the magnetic orders. In our tests, r²SCAN's volumes for metals with moments on uranium, plutonium or americium ran from 6% too small to 15% too large.", "The ground state's moments on neptunium are the spins alone, without the orbital moments that spin–orbit coupling brings. The real moments on neptunium, and their order, may be quite different, and in many such metals they vanish.", "DFT can miss strong correlation in the 5f bands of neptunium, so the real states at the Fermi level may be quite different.", "r²SCAN can give a metal moments that are too large, or that the real one lacks, and can choose the wrong order."], "values": {"unscreened_plasma_energy_of_free_electrons_eV": 3.52, "polarisation_of_plasmon_and_onset": "across c", "lowest_plasmon_eV": 14.87, "interband_onset_eV": null, "reflectance_percent": {"450 nm": 34, "550 nm": 40, "633 nm": 44, "650 nm": 45}, "permittivity_at_633_nm": {"ε1": 1.6, "ε2": 12}, "dip_in_reflectance": {"wavelength_nm": 480, "reflectance_percent": 32}, "interband_ε2": {"0.5 eV": 21, "0.75 eV": 21, "1 eV": 20, "1.25 eV": 18, "1.5 eV": 12, "2 eV": 11, "3 eV": 9.4, "5 eV": 7.2}, "colour_CIELAB": {"L*": 69, "a*": 4, "b*": 7, "C*": 8}, "sunlight_absorbed_by_an_opaque_piece_percent": 53, "daylight_through_a_10_nm_film_percent": 43, "width_of_hyperbolic_range_eV": null, "absorption_of_a_small_sphere_in_water_um2_per_um3": {"400 to 700 nm": 19, "700 to 1350 nm": 7.6}, "mean_interband_ε2_from_800_to_2500_nm": 19}, "structure": {"cell": {"a": 3.939, "c": 13.669}, "sites": [["Ce", "2a", 0, 0, 0], ["Bi", "2a", 0, 0, 0.3309], ["Np", "2a", 0, 0, 0.6617], ["N", "4b", 0, 0.5, 0.0862]], "relaxed_in": "r²SCAN", "starting_structure": "a calculated one from the Alexandria database"}, "ground_state": {"method": "r²SCAN", "program": "dft", "energy_above_hull_meV_per_atom": 8, "magnetic_order": "ferromagnetic"}, "notes_on_the_results": {"notes": ["The free electrons' plasma energy is 3.52 eV (4.3 across c and 0.4 along c). The plasmon is given for light polarised across c, where the crystal conducts best. That polarisation's ε₁ first rises through zero at 1.78 eV, but with an ε₂ of 12 that is too damped to count as a plasmon. The lowest zero that is sharp, or has little loss, is the plasmon at 14.87 eV. By axis, the lowest plasmons are: none under 8 eV (a zero at 1.78 eV is too damped) across c and 7.89 eV along c.", "Up to 8 eV, the mean ε₂ of the transitions between bands has local peaks of 23 at 0.6 eV and 9.5 at 3.0 eV. For light polarised across c, the ε₂ of the transitions between bands is already over 1 at 0.3 eV, the lowest energy that is looked at, so no onset is given. A clear window, in which it stays under 1 just above the plasmon, is looked for only where the plasmon lies under 5 eV.", "At 633 nm, by axis, ε is −1.0 + 12i across c and 6.7 + 12i along c. Depending on the polarisation, it reflects 47% across c and 39% along c, a contrast of 8 points.", "Between 0.5 and 5 eV, a small sphere of it in water absorbs with its most prominent peak at 2.37 eV, where its cross-section for each volume is 22 μm² per μm³ and ε is −0.19 + 7.7i for the polarisation that absorbs most. By 5 eV that cross-section has risen further, to 55. The sphere's plasmon needs ε₁ near −3.5 and a small ε₂.", "From 0.3 eV, the lowest energy that is looked at, to 0.57 eV the crystal is hyperbolic: ε₁ is negative for one polarisation and positive for another, and in both larger in size than ε₂. The loss matters least at 0.32 eV, where ε is −133 + 75i across c and 29 + 4.5i along c. Its upper end is set by the negative ε₁, and just beyond it ε is −28 + 29i across c.", "The order of its spins splits polarisations that the structure makes alike, so its contrast between polarisations and any hyperbolic range may owe something to that order, and aren't given as values."]}, "run_times": {"this_property": ["r²SCAN single point with independent-particle optics (5 atoms, 972 k-points, 55 empty bands, k·p interpolation between the k-points, spin-polarised): 16 min on 16 vCPUs (Intel Xeon)."]}}